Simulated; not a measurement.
{"formula": "Ba8ZnGe2", "space_group": "C2/m", "property": "Bader charges", "method": {"name": "r²SCAN, with Bader's analysis of the density", "program": "our DFT code", "known_error": "In our tests on over 100 crystals, our DFT code's and VASP's mean charges of an element differed by 0.01 e in the median, and by about 0.3 e at most, in perchlorates, where our DFT code's match a calculation with all the electrons."}, "notes": ["Sites are numbered by element in the order of the structure's list, and are given only where an element's atoms differ by 0.05 e or more.", "A Bader charge is not an oxidation state: in a salt it's usually smaller, and in an alloy it also counts how the atoms share the space.", "Our own script averages the atoms' charges, and gives any maximum of the density on a bond between two like atoms of a non-metal or metalloid to those atoms.", "The remaining notes are on the crystal's structure and ground state.", "r²SCAN can give a metal moments that are too large, or that the real one lacks, and can choose the wrong order."], "caution": "Some of these results are doubtful; see the notes after them.", "values": {"mean_charges_e": null}, "structure": {"cell": {"a": 21.301, "b": 5.693, "c": 8.003, "beta": 101.94}, "sites": [["Ba", "4i", 0.0914, 0, 0.4391], ["Ba", "4i", 0.1659, 0, 0.9602], ["Ba", "4i", 0.2899, 0, 0.6745], ["Ba", "4i", 0.4596, 0, 0.2006], ["Zn", "2a", 0, 0, 0], ["Ge", "4i", 0.303, 0, 0.2714]], "relaxed_in": "r²SCAN", "starting_structure": "a calculated one from the Alexandria database"}, "ground_state": {"method": "r²SCAN", "program": "our DFT code", "energy_above_hull_meV_per_atom": 57, "magnetic_order": "antiferromagnetic"}, "notes_on_the_results": {"notes": ["A run for this analysis departs from the ground state's: a moment differs by 0.22 μB. So one of the two isn't converged, or they are in different states. For that reason its figures, which follow, don't count as the crystal's values.", "Bader charges, in e, as each element's mean: Ba +0.80, Zn −2.02 and Ge −2.17.", "Where an element's atoms differ, their charges by site are: Ba1 +0.63, Ba2 +0.98, Ba3 +0.85 and Ba4 +0.72.", "The atoms' regions have mean volumes, in Å³, of: Ba 39.3, Zn 56.5 and Ge 52.1."]}, "run_times": {"this_property": ["Our DFT code, r²SCAN single point with Bader charges (22 atoms, 100 k-points, spin-polarised): 5.3 min on 16 vCPUs (AMD EPYC)."]}}